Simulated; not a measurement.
{"formula": "AgPSe", "space_group": "Pnma", "property": "relaxed structure and formation energy", "method": {"name": "r²SCAN", "program": "dft", "known_error": "On compounds other than oxides and halides in our tests, it missed measured formation enthalpies by 0.06 eV per atom and volumes by 1.6% on average. Its competing phases and elements may have used any of our builds. Put on one zero, their energies agreed within 0.13 meV per atom in nine of ten, but about one magnetic run in fifty ended in another state."}, "notes": ["A learned potential took the relaxation's first steps, and DFT finished it. No distortion of lower symmetry was looked for, except any that an order of spins or orbitals brings, so the crystal may be unstable against one.", "The hull is built from a list of measured and predicted phases of these elements, in the same method. Most of those were relaxed by a learned potential and then loosely by DFT, which in a few left the potential's cell as it was.", "In our tests the cohesive energies of 22 transition metals missed by 0.4 eV per atom on average, and a compound carries its elements' errors in proportion.", "The formation energy is relative to fcc Ag, black P (measured enthalpies usually start from red P or else from white P, which lies higher) and trigonal Se.", "Our list of phases has no other structure of this formula, so none was compared.", "r²SCAN puts Cu's and Ag's filled d levels too high, so such a compound's gap is typically 0.6 to 1.1 eV too narrow, and can close."], "caution": "Some of these results are doubtful; see the notes after them.", "values": {"formation_energy_eV_per_atom": -0.081, "energy_above_hull_meV_per_atom": 62, "cohesive_energy_eV_per_atom": 3.01, "band_gap_eV": 0.0, "states_at_fermi_level_per_eV_per_atom": 0.14, "unenhanced_sommerfeld_coefficient_mJ_per_K2_per_mol_of_atoms": 0.32, "density_g_per_cm3": 5.29, "volume_Å3_per_atom": 22.81, "magnetic_order": "none", "dimensions_of_bonding": 3, "is_polar": false, "nearest_neighbours_Å": {"P–Se": 2.24, "Ag–P": 2.4}, "neighbours": {"Ag": "1 P at 2.40 Å and 3 Se (2 at 2.69 and 1 at 2.70 Å) [AgPSe₃, with angles of 86, 101, 112 and 126°]", "P": "1 Se at 2.24 Å, 2 P at 2.33 Å and 1 Ag at 2.40 Å", "Se": "1 P at 2.24 Å and 3 Ag (2 at 2.69 and 1 at 2.70 Å)"}, "shortest_distances_of_other_pairs_Å": {"Ag–Ag": 3.65}, "lowest_mixture_of_other_formulas": [{"formula": "Ag4P3Se4", "space_group": "P-1", "share_of_atoms": 0.632, "formation_energy_eV_per_atom": -0.153, "structure_is_by_analogy": true}, {"formula": "Ag2PSe3", "space_group": "P2_12_12_1", "share_of_atoms": 0.207, "formation_energy_eV_per_atom": -0.174, "structure_is_from": "the Materials Project"}, {"formula": "Ag3P11", "space_group": "Cm", "share_of_atoms": 0.161, "formation_energy_eV_per_atom": -0.06, "structure_is_from": "the Materials Project"}], "energy_above_that_mixture_meV_per_atom": 62}, "structure": {"cell": {"a": 12.416, "b": 3.653, "c": 6.034}, "sites": [["Ag", "4c", 0.1395, 0.25, 0.0974], ["P", "4c", 0.003, 0.25, 0.38], ["Se", "4c", 0.3391, 0.25, 0.274]], "relaxed_in": "r²SCAN", "before_relaxation": {"source": "a calculated one from the Alexandria database", "space_group": "Pnma", "cell": {"a": 12.461, "b": 3.712, "c": 6.078}, "sites": [["Ag", "4c", 0.1417, 0.25, 0.0952], ["P", "4c", 0.0053, 0.25, 0.384], ["Se", "4c", 0.3409, 0.25, 0.276]]}}, "notes_on_the_results": {"notes": ["The states at the Fermi level are averaged over about 0.1 eV. Its bands overlap so little that this average may be what gives it most of them, so they and the Sommerfeld coefficient are only rough.", "Through its 3 Se, Ag shares corners with 6 Ag (Ag–Se–Ag 86 to 112°). That count leaves out P.", "No lower state came from starting with parallel spins.", "It has no gap, as the valence and conduction bands overlap, by at least 0.13 eV."]}, "run_times": {"relaxation_and_ground_state": ["The learned potential PET-MAD, first guess at the structure, which DFT may not use (12 atoms): 12 s on 4 vCPUs (Intel Xeon).", "r²SCAN single point, 4 runs (12 atoms): from 14 s (112 k-points, light settings) to 28 s (112 k-points, spin-polarised, light settings) on 4 vCPUs (AMD EPYC), summing to 87 s.", "r²SCAN single point (12 atoms, 324 k-points): 10 s on 16 vCPUs (AMD EPYC).", "r²SCAN relaxation (12 atoms, 140 k-points, 7 steps): 14 s on 16 vCPUs (AMD EPYC).", "r²SCAN single point with band energies, 2 runs (12 atoms, 160 k-points): 15 s (bands at 170 k-points) and 26 s (bands at 482 k-points) on 16 vCPUs (AMD EPYC).", "r²SCAN single point with band energies, 2 runs (12 atoms, 160 k-points): 23 s (bands at 15 k-points) and 24 s (bands at 31 k-points) on 4 vCPUs (AMD EPYC).", "Together these used 27 vCPU-minutes."]}}